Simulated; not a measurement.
{"formula": "SrPb(CN2)Cl2", "space_group": "Cm", "property": "spin–orbit splittings at the band edges", "method": {"name": "r²SCAN with spin–orbit coupling", "program": "dft", "known_error": "In our tests on 11 semiconductors with no atom heavier than tellurium, r²SCAN's split-off energies were typically 5% under the measured ones (in Carrier and Wei, arXiv:cond-mat/0403409), while its gaps are usually too narrow, and its spin splittings have had only one test against measurement (Sakano et al., arXiv:1205.3005)."}, "notes": ["The bands, and so the gap, were made self-consistent with spin–orbit coupling, with no atom moved.", "Coordinates of k are in the reciprocal axes of the conventional cell.", "The remaining notes are on the crystal's structure and ground state.", "Without spin–orbit coupling, the gap in r²SCAN of a halide of Tl or Pb is typically about 10% too narrow.", "With spin–orbit coupling a gap in r²SCAN is usually too narrow, so it needn't be nearer the real one than the gap without."], "values": {"r²SCAN_gap_without_the_coupling_eV": 3.47, "r²SCAN_gap_with_the_coupling_eV": 2.92, "valence_top_at": "near k = (1, 0.03, −0.5)", "conduction_bottom_at": "near k = (0.83, 0, −0.38)", "valence_spin_splitting_meV": 2, "valence_spin_splitting_coefficient_α_eV_Å": 0.15, "conduction_spin_splitting_meV": 180, "conduction_spin_splitting_coefficient_α_eV_Å": 0.67}, "structure": {"cell": {"a": 9.674, "b": 4.21, "c": 7.416, "beta": 97.99}, "sites": [["Sr", "2a", 0, 0, 0], ["Pb", "2a", 0.3693, 0, 0.5478], ["C", "2a", 0.6815, 0, 0.7618], ["N", "2a", 0.5648, 0, 0.8093], ["N", "2a", 0.7994, 0, 0.7177], ["Cl", "2a", 0.0527, 0, 0.4095], ["Cl", "2a", 0.3093, 0, 0.0992]], "relaxed_in": "r²SCAN", "starting_structure": "a calculated one from the Open Quantum Materials Database"}, "ground_state": {"method": "r²SCAN", "program": "dft", "energy_above_hull_meV_per_atom": 6, "magnetic_order": "none"}, "notes_on_the_results": {"notes": ["Without the coupling, the conduction edge at the zone-boundary point k = (1, 0, −0.5) has three levels within 1.12 eV. With it, the second pair of levels there lies 1.42 eV higher than the first, and the third 1.87 eV higher. The closest fit to one threefold level has a split-off energy of 1.31 eV. That doesn't count as a value, since levels so far apart may be unrelated, and fit by chance.", "Without the coupling, the valence edge isn't a threefold level that lies clear of the other bands, so it gets no split-off energy.", "Spins at the valence edge: the band's two branches lie 1.5 meV apart. The edge lies 0.041 Å⁻¹ from the zone-boundary point k = (1, 0, −0.5), where time reversal makes them meet, and under 1 meV higher than the band there. Near that point they part by 2αk, with a linear coefficient α of 0.15 eV Å along [1 0 0] and next to nothing across it. The edge was found in a direction in which α is under 0.05 eV Å. The spins keep mostly to one axis, along [0 1 0]. Their component along it makes up 99% of their squared length, with each direction of k weighted by its splitting squared. Rashba's pattern makes up 47% of the spins' squared length, with the same weights.", "Spins at the conduction edge: the band's two branches lie 175 meV apart. The edge lies 0.142 Å⁻¹ from the zone-boundary point k = (1, 0, −0.5), where time reversal makes them meet, and 51 meV lower than the band there. Near that point they part by 2αk, with a linear coefficient α of 0.67 eV Å along [1 0 −2], 0.23 along [0 1 0], and next to nothing at right angles to both. The spins keep mostly to one axis, along [0 1 0]. Their component along it makes up 94% of their squared length, with each direction of k weighted by its splitting squared. But the spin–orbit field that splits the branches keeps less to one axis than the spins do, since they follow it more fully along some axes than along others. The field's share, which is the largest α² over the sum of α² along α's three principal axes, is 89%, and counts as the overall share. Rashba's pattern makes up 69% of the spins' squared length, with the same weights."]}, "run_times": {"this_property": ["r²SCAN+SOC single point with band energies (7 atoms, 72 k-points, with a search for the band edges over many further k-points): 18 s on 16 vCPUs (Intel Xeon)."]}}